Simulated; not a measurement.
{"formula": "K3Cu3Th2S7", "space_group": "Cmcm", "property": "relaxed structure and ground state", "method": {"name": "r²SCANh", "program": "dft", "in_general": "The crystal is relaxed with density functional theory in a plane-wave PAW code, using r²SCANh, a hybrid of r²SCAN with a tenth of exact exchange, with spin. DFT starts from a learned potential's guess (PET-MAD or PET-OMat) where that lies near the starting structure, and from the starting structure too where the guess goes far. A few collinear magnetic orders are tried wherever a moment survives, and the relaxation keeps the starting symmetry unless such an order lowers it. All this is at 0 K, for perfectly ordered crystals, without zero-point energy, spin–orbit coupling, a Hubbard U or long-range dispersion forces. Here r²SCAN relaxes each crystal first and searches its magnetic orders. r²SCANh then relaxes it again on a coarser k-mesh, and its energy is corrected to the usual mesh by the change that r²SCAN shows between the two. That leaves an error of about 2 meV per atom in an insulator, and up to 20 in a metal. Where both functionals give a crystal no moments and a gap of over 0.15 eV, and r²SCAN shows that the coarser mesh displaces its structure, that is corrected in the same way.", "caveats": ["Its structure was published in Pbcn, which lies within 0.1 Å of Cmcm, the group used here."]}, "notes": ["Thorium has no stable isotope, so this crystal is radioactive."], "structure": {"cell": {"a": 4.063, "b": 14.163, "c": 24.705}, "sites": [["K", "4c", 0, 0.0693, 0.25], ["K", "8f", 0, 0.4536, 0.5617], ["Cu", "4c", 0, 0.3416, 0.25], ["Cu", "8f", 0, 0.2627, 0.037], ["Th", "8f", 0, 0.1905, 0.6419], ["S", "4c", 0, 0.7493, 0.25], ["S", "8f", 0, 0.1424, 0.5324], ["S", "8f", 0, 0.1821, 0.1199], ["S", "8f", 0, 0.4344, 0.1724]], "relaxed_in": "r²SCANh", "starting_structure": "a calculated one from the Materials Project", "before_relaxation": {"space_group": "Cmcm", "cell": {"a": 4.068, "b": 14.262, "c": 24.76}, "sites": [["K", "4c", 0, 0.0692, 0.25], ["K", "8f", 0, 0.4539, 0.5622], ["Cu", "4c", 0, 0.3406, 0.25], ["Cu", "8f", 0, 0.2633, 0.0376], ["Th", "8f", 0, 0.1908, 0.6419], ["S", "4c", 0, 0.7488, 0.25], ["S", "8f", 0, 0.1426, 0.5326], ["S", "8f", 0, 0.1825, 0.12], ["S", "8f", 0, 0.4334, 0.1726]]}}, "values": {"volume_Å3_per_atom": 23.69, "density_g_per_cm3": 4.66, "formation_energy_eV_per_atom": -1.583, "band_gap_eV": 2.28, "least_direct_gap_eV": 2.28, "magnetic_order": "none"}, "measured": ["Measured at an unlisted temperature, in space group Pbcn: a = 4.051 Å, b = 14.023 Å and c = 24.633 Å (Selby et al., Inorganic Chemistry, 2005; COD 4309517). The relaxed volume is 1.6% larger. The relaxed crystal is more symmetric than the measured one: its cell's shape differs by strains of up to 0.5%, and its atoms are displaced by up to 0.06 Å. The measured crystal has twice as many atoms in its primitive cell."], "notes_on_the_results": {"notes": ["Relaxed K₃Cu₃Th₂S₇: space group Cmcm, 30 atoms in the primitive cell, 23.69 Å³ per atom, 4.66 g/cm³", "Neighbours: K1 has 8 S (2 at 3.26, 4 at 3.38 and 2 at 3.59 Å). K2 has 7 S at 3.15 to 3.44 Å and 1 K at 3.32 Å. Cu1 has 4 S (2 at 2.32 and 2 at 2.42 Å) and 4 Th at 3.39 Å [CuS₄ tetrahedron, angles 108 to 114°]. Cu2 has 4 S (1 at 2.34, 1 at 2.42 and 2 at 2.44 Å), 2 Cu at 2.76 Å and 2 Th at 3.36 Å [CuS₄ tetrahedron, angles 106 to 113°]. Th has 6 S (2 at 2.77, 1 at 2.79 and 3 at 2.80 Å) and 4 Cu (2 at 3.36 and 2 at 3.39 Å) [ThS₆ octahedron, angles 86 to 96°]. S1 has 2 Cu at 2.42 Å (114° apart), 2 Th at 2.80 Å and 2 K at 3.26 Å. S2 has 3 Cu (1 at 2.42 and 2 at 2.44 Å), 1 Th at 2.79 Å and 4 K (2 at 3.37 and 2 at 3.44 Å). S3 has 1 Cu at 2.34 Å, 2 Th at 2.77 Å and 3 K (2 at 3.15 and 1 at 3.59 Å). S4 has 1 Cu at 2.32 Å, 2 Th at 2.80 Å and 3 K (1 at 3.16 and 2 at 3.38 Å). The shortest K–Cu distance is 3.64 Å.", "Formation energy: −1.583 eV per atom, from bcc K (space group Im-3m), fcc Cu (space group Fm-3m), fcc Th (space group Fm-3m) and orthorhombic S₈ (space group Fddd).", "Magnetism: no moments.", "r²SCAN had relaxed the crystal to 23.67 Å³ per atom.", "Band gap (r²SCANh): 2.28 eV, direct, at the zone-boundary point k = (0, 1, 0). On this structure r²SCAN's gap is 1.64 eV, and direct. Here k is in the reciprocal axes of the conventional cell."]}, "run_times": {"this_calculation": ["The learned potential PET-MAD, first guess at the structure, which DFT may not use (30 atoms): 20 s on 4 vCPUs (AMD EPYC).", "r²SCAN single point, 3 runs (30 atoms): from 13 s (20 k-points, spin-polarised) to 13 s (54 k-points) on 16 vCPUs (AMD EPYC), summing to 39 s.", "r²SCAN single point (30 atoms, 12 k-points): 13 s on 4 vCPUs (AMD EPYC).", "r²SCAN relaxation (30 atoms, 20 k-points, 5 steps): 17 s on 16 vCPUs (AMD EPYC).", "r²SCANh relaxation (30 atoms, 12 k-points, 4 steps): 67 s on 32 vCPUs (AMD EPYC).", "r²SCAN single point with band energies, 3 runs (30 atoms, 20 k-points): from 10 s (bands at 9 k-points) to 19 s (bands at 44 k-points) on 16 vCPUs (AMD EPYC), summing to 41 s.", "r²SCANh single point (30 atoms, 20 k-points): 96 s on 32 vCPUs (Intel Xeon).", "Together these used 1.9 vCPU-hours."]}}